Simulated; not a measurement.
{"formula": "RbIn5S8", "space_group": "C2/m", "property": "point defect", "of": {"defect": "Mg on In's site", "site": ["In", "2d", 0, 0.5, 0.5]}, "method": {"name": "r²SCAN supercell at one k-point, searched from several starting structures in PBEsol, corrected for its size, and set against HSE06's band edges", "program": "VASP 6.6.1, with our DFT code for the band edges and the permittivity, and pydefect 0.10.1 for the correction", "known_error": "Twenty-four acceptors' levels were 0.26 eV from measured ones on average, and mostly too deep; formation energies were 0.5 eV off for Schottky and Frenkel pairs, nearly all in halides, and a like calculation of neutral oxygen vacancies was 0.8 eV off."}, "notes": ["Charges from +1 to −1 were calculated, in a supercell of 56 atoms whose images lie 11.2 Å apart. There, at one mean-value k-point, away from Γ, VASP relaxed twelve defect structures with PBEsol, and then, with r²SCAN, the best at each charge that the defect held. A relaxation stops, often at its first step in the second functional, once it is predicted to gain under 4 meV more in the first or 8 meV in the second, and that gain is counted. One that runs out of steps may have up to 50 meV left. The size correction (after Kumagai and Oba) uses a static permittivity of 16 to 29 by axis. Of three sites it is on the one that is lowest at a charge of −1, by 0.01 and 0.06 eV in PBEsol. Its other charges were started only there, and on another site its levels may differ.", "This Mg has no valence electron left to give once the defect's charge is −1, so at +1 the further holes are on the host's atoms. Only the nearest neighbours are listed, so longer bonds may be left out.", "The remaining notes are on the crystal's structure and ground state.", "The gap in r²SCAN is typically 20 to 30% too narrow, by our tests."], "caution": "Some of these results are doubtful; see the notes after them.", "values": {"host_band_gap_eV": 2.33, "stable_charges": [1, -1], "transition_levels": [{"charges": "+1/-1", "above_valence_band_eV": 0.46, "below_conduction_band_eV": 1.87}], "formation_energy_with_fermi_level_at_valence_band_top_eV": {"+1": 0.82, "-1": 1.74}, "formation_energy_with_fermi_level_in_mid_gap_eV": 0.57, "growth_for_these_energies": {"favours_the_defect": "most", "chemical_potentials_from_elements_at_0_K_eV": {"Mg": -3.49, "In": -1.92}, "in_equilibrium_with": ["elemental S", "solid RbIn₃S₅ from the Materials Project", "solid MgIn₂S₄ from the Materials Project"]}}, "structure": {"cell": {"a": 19.122, "b": 3.883, "c": 9.346, "beta": 103.11}, "sites": [["Rb", "2a", 0, 0, 0], ["In", "2d", 0, 0.5, 0.5], ["In", "4i", 0.1484, 0, 0.4224], ["In", "4i", 0.2111, 0, 0.8389], ["S", "4i", 0.0837, 0, 0.6313], ["S", "4i", 0.2634, 0, 0.3469], ["S", "4i", 0.3345, 0, 0.0209], ["S", "4i", 0.4264, 0, 0.705]], "relaxed_in": "r²SCAN", "starting_structure": "a calculated one from the Materials Project"}, "ground_state": {"method": "r²SCAN", "program": "our DFT code", "energy_above_hull_meV_per_atom": 0, "magnetic_order": "none"}, "notes_on_the_results": {"notes": ["Aligned by the mean electrostatic potential, HSE06's valence-band top lies 0.36 eV below r²SCAN's, and its conduction-band bottom 0.05 eV above r²SCAN's, whose gap is 1.93 eV with the supercell's settings. Unless it is said below, a deep level stays put while those edges move, so its depth changes by that edge's shift.", "The level (+1/−1) takes more than one electron at once (negative U), and there the charge 0 lies 0.25 eV higher with its hole self-trapped (and its self-interaction taken out).", "At a charge of −1, it has 6 S at 2.61 Å, where In had 6 S at 2.63 Å. At a charge of +1, it has 6 S at 2.46 to 2.65 Å, where In had 6 S at 2.63 Å, and lies 0.4 Å off the site, and one S atom has moved 1.0 Å off its site, and two S have formed a bond of 2.15 Å.", "The following capture's numbers are only for information, and aren't settled, since one of its two states is never stable. At a charge of 0 the defect can capture an electron from the conduction-band bottom, which frees 2.13 eV. The atoms then move, by 4.1 amu^½ Å in mass-weighted distance, and give 0.66 eV to phonons, so the emission peaks at 1.46 eV. Of that relaxation, 0.21 eV is the correction for the cell's size, mostly for the ions' polarisation beyond it. The motion and its forces are only those within the cell. By the forces that set off that motion, the phonons' mean energy is 24 meV, and so the Huang–Rhys factor is 28. That makes the band 0.30 eV wide at half its height in the cold, and 0.45 eV at 300 K. The two states' parabolas cross 0.81 eV up, which is the classical barrier to capture without light. Any error in HSE06's gap passes into these energies. This capture is at the level (0/−1), 0.21 eV above the valence-band top and 2.13 eV below the conduction-band bottom. That isn't among the levels above, since the state at a charge of 0 misses being stable by 0.25 eV where it comes nearest. In that state the hole traps itself. It is shared by two S, which close from 3.52 to 3.21 Å and hold 47% and 21% of its orbital.", "With the Fermi level at the valence-band top, the formation energy is 1.53 eV at a charge of 0. By these runs that charge is never stable.", "With the Fermi level less than 0.60 eV below the conduction-band bottom its energy is below zero, so it would form until it had pushed the Fermi level back."]}, "run_times": {"this_property": ["Our DFT code, r²SCAN single point (14 atoms, 24 k-points): 11 s on 4 vCPUs (Intel Xeon).", "Our DFT code, HSE06 single point with band energies (14 atoms, 36 k-points, bands at 3 k-points): 2.3 min on 16 vCPUs (Intel Xeon).", "Our DFT code, r²SCAN single point with band energies (14 atoms, 60 k-points, bands at 4 k-points): 16 s on 4 vCPUs (Intel Xeon).", "Our DFT code, r²SCAN DFPT Γ-point phonons, permittivity and Born charges with their ground state (14 atoms, 60 k-points, further k-points of its own for the field's response): 54 s on 16 vCPUs (AMD EPYC).", "Our DFT code, r²SCAN DFPT Γ-point phonons with their ground state (14 atoms, 192 k-points): 65 s on 16 vCPUs (AMD EPYC).", "pydefect, finite-size charge corrections, 17 runs: 2 to 3 s each on 4 vCPUs, summing to 38 s.", "Its runs, timed or not, include those on the perfect crystal, and any on an element, but not those behind its hull of competing phases."]}}